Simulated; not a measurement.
{"material": "amorphous SiO₂/largely crystalline HfO₂ with an oxide layer of 75% Gd and 25% Mg", "family": "dipole layers between amorphous silica and largely crystalline hafnia", "design": {"dopant": "Gd", "codopant": "Mg", "share": 25}, "added_cations_1e14_per_cm2": {"Gd": 5.44, "Mg": 1.81}, "method": "Learned potentials made this structure. NEP89 quenched the two films, and PET-MAD relaxed them, and then, with every mass set to 25 u, melted the middle of the stack at 5000 K, held it at 3200 K for 4.5 ps, cooled it to 1400 K in 9 ps and then to 100 K, and relaxed it. r²SCAN in VASP at 420 eV (PAW, Γ point, dipole correction) then relaxed it for up to 12 steps, towards 0.12 eV/Å. Atoms tagged 0 stayed where the potentials put them, and those tagged 2 moved as one body. A threshold shift is the vacuum step of a blank, which is the same stack with a layer of HfO₂, less this stack's. The learned potential is poor for open 4f shells, so it melted Y in place of Gd, and only the DFT relaxation tells the two apart. There Gd is trivalent, with its 4f electrons held in the core, so their levels are left out of the gap. Our DFT code has no PAW file of Eu, Gd or Yb with 4f in the core, so VASP calculated these cells. The undoped ones are our DFT code's.", "check_against_measurements": "This method missed its check: for six elements, differences between mean shifts were 0.32 V off, where 0.25 was allowed and predicting no change gives 0.44. That supports a large change's direction, and not its size. The other quantities are unchecked. Measured with Gd alone, in other stacks: about −0.35 V from a cap of unknown dose, though +0.11 V without the gate's silicon overlayer (Caraveo-Frescas et al., Applied Physics Letters, 2012).", "limits": "There is no silicon channel, gate metal or fixed charge, and the layer was put at the interface by hand. The potentials have no explicit long-range electrostatics. PET-MAD's energies favour large dipoles more than r²SCAN's do, so it probably exaggerates differences between layers. The slab's free faces can set its gap. The melt's height is fixed by an assumed volume for each oxide, which the added thickness mostly repeats.", "note": "This is one small glass. Its step scatters from glass to glass by 0.6 to 1.2 V, depending on the layer, so only the mean of many is a prediction. A state's shares are of its weight inside VASP's PAW spheres, and another division would give other shares.", "zero_of_the_shifts": "The blank only adds HfO₂ to HfO₂, which should shift nothing, yet its vacuum step lies 0.26 ± 0.05 V from that of the stack with no layer, for an unknown cause. So the zero of these shifts is unsure by about that much, and those from the blank were mostly more negative than the measured ones.", "threshold_shift_of_all_cells_V": {"mean": -0.456, "standard_error": 0.075, "cells": 126, "mean_from_the_stack_with_no_layer": -0.186}, "r2SCAN": {"vacuum_step_hafnia_less_silica_eV": -1.843, "slab_gap_eV": 4.123, "highest_filled_state_shares": {"Si": 0.01, "O": 0.96, "Hf": 0.0, "Mg": 0.01, "Gd": 0.02}, "lowest_empty_state_shares": {"Si": 0.0, "O": 0.15, "Hf": 0.85, "Mg": 0.0, "Gd": 0.0}, "threshold_shift_V": 0.065, "largest_force_left_eV_per_angstrom": 0.056, "dopants": {"Gd": {"effective_coordination_number": 5.21, "oxygen_bond_angstrom": 2.29, "share_of_its_oxygens_on_Si": 0.37, "share_of_its_oxygens_on_Hf": 0.59}, "Mg": {"effective_coordination_number": 4.19, "oxygen_bond_angstrom": 1.998, "share_of_its_oxygens_on_Si": 0.38, "share_of_its_oxygens_on_Hf": 0.5}}, "Si_O_Si_bridges": 44, "oxygens_on_one_Si": 8, "O_O_bonds": 0}, "structure_from_the_learned_potentials": {"cell_angstrom": [10.5, 10.5, 29.0], "elements": "Si O O Si O O O O O O O O O O Si O O O O Si O Si O Si O O O Si O O Si O Si Si O O O O O Si O O Si Si Si Si Si O O O O O O Si Si O O O Si Si Si Si O O O O O O Si Si O O O O O Hf O O Hf Hf O O O Hf Hf O Hf O Hf O O Hf O O O O O O O O O O Hf Hf O Hf O Hf Hf Hf O O Hf O O O O O O O O Hf O O O O O O Hf O O Hf O Hf Hf O Hf O Hf Hf Hf O O O O Mg O Gd O Gd O O O O Gd Gd O Mg O Gd O Gd O", "tags": "0110000011001011011111110101001001100110111010111110011011000011000001101222211212122212221112222212212111211111211122111211212112221111222121221111111111111111111", "positions_angstrom": [[5.218, 5.362, 8.058], [1.909, 4.413, 13.474], [8.705, 9.551, 13.822], [4.324, 3.213, 6.169], [1.137, 1.319, 5.985], [6.629, 0.207, 6.187], [0.399, 10.289, 8.139], [4.559, 6.758, 7.499], [2.698, 3.842, 10.641], [0.963, 2.042, 10.281], [2.836, 3.386, 5.527], [2.194, 7.564, 6.715], [0.878, 8.471, 10.102], [7.838, 1.337, 8.305], [1.555, 3.35, 9.5], [8.404, 5.355, 9.987], [4.456, 1.588, 6.298], [8.824, 9.112, 9.611], [6.109, 8.569, 9.663], [1.111, 8.79, 11.684], [5.638, 5.41, 9.61], [4.75, 9.535, 9.417], [2.532, 8.206, 12.149], [5.322, 5.231, 12.819], [0.028, 6.51, 5.567], [8.693, 1.264, 10.784], [10.154, 7.907, 7.72], [3.73, 7.806, 13.167], [5.563, 3.87, 5.293], [4.366, 4.037, 7.592], [0.902, 1.496, 11.818], [4.326, 9.26, 6.346], [7.028, 4.199, 5.995], [9.592, 4.684, 9.092], [4.737, 9.116, 13.191], [3.38, 8.829, 8.711], [7.637, 2.713, 6.203], [4.367, 10.227, 10.84], [3.242, 7.298, 14.615], [1.472, 2.885, 6.264], [2.278, 2.096, 12.559], [8.792, 6.779, 14.037], [7.502, 8.841, 10.545], [0.607, 7.782, 6.397], [2.777, 3.649, 12.293], [0.201, 0.11, 6.518], [8.946, 8.063, 13.107], [6.636, 4.971, 11.921], [10.231, 2.029, 12.813], [7.655, 1.754, 14.772], [7.993, 7.856, 11.742], [1.792, 2.91, 7.855], [9.182, 0.542, 6.206], [6.93, 4.736, 10.359], [8.212, 2.159, 9.6], [9.522, 5.233, 7.616], [1.01, 10.395, 11.844], [6.829, 10.016, 11.54], [10.381, 8.952, 8.952], [7.81, 1.194, 6.703], [5.103, 0.162, 6.739], [3.623, 8.076, 7.286], [0.639, 4.721, 9.577], [6.974, 3.147, 10.055], [5.194, 0.178, 8.347], [0.514, 9.245, 5.682], [6.644, 5.122, 7.29], [0.252, 3.848, 5.79], [9.777, 5.136, 6.029], [5.303, 10.276, 12.192], [9.362, 3.108, 9.002], [8.309, 4.967, 5.307], [0.23, 1.959, 19.631], [5.509, 8.457, 21.882], [5.51, 5.738, 21.698], [2.012, 6.993, 23.28], [2.011, 5.739, 21.698], [3.635, 9.848, 20.052], [8.839, 5.833, 19.668], [5.507, 1.737, 23.271], [9.146, 9.845, 17.658], [3.757, 0.444, 23.636], [3.815, 7.129, 20.031], [7.258, 9.575, 22.168], [0.259, 4.33, 22.185], [2.006, 3.212, 21.889], [3.705, 8.522, 18.541], [7.255, 2.884, 23.705], [9.006, 1.737, 23.274], [9.008, 3.216, 21.893], [7.36, 1.812, 19.676], [7.296, 3.286, 18.208], [9.029, 4.653, 18.036], [7.258, 8.139, 23.702], [2.002, 0.489, 21.684], [9.012, 5.744, 21.704], [9.005, 0.49, 21.685], [2.01, 8.459, 21.881], [2.037, 4.581, 17.984], [0.256, 2.884, 23.707], [5.507, 0.486, 21.684], [3.856, 1.936, 15.95], [3.758, 4.327, 22.178], [1.955, 0.758, 19.488], [0.282, 4.818, 19.948], [5.399, 5.898, 19.629], [3.76, 8.141, 23.7], [2.183, 5.75, 19.634], [5.726, 5.627, 16.337], [3.803, 3.066, 17.635], [4.986, 7.062, 17.789], [5.501, 4.533, 18.135], [5.509, 6.991, 23.28], [0.636, 1.146, 15.376], [1.914, 7.388, 18.473], [3.754, 4.558, 20.068], [7.255, 0.443, 23.641], [3.762, 5.696, 23.653], [7.104, 6.977, 19.698], [7.381, 9.842, 19.961], [1.894, 2.06, 17.766], [3.759, 9.576, 22.164], [3.893, 4.618, 16.147], [7.066, 4.073, 16.251], [7.26, 5.696, 23.658], [3.778, 1.801, 19.417], [9.01, 8.462, 21.89], [9.031, 2.054, 17.688], [0.294, 3.426, 18.04], [5.509, 3.211, 21.886], [0.267, 5.697, 23.661], [2.005, 1.737, 23.272], [7.252, 4.474, 20.012], [5.567, 0.738, 19.462], [9.067, 0.647, 19.465], [5.378, 9.717, 18.121], [0.26, 9.578, 22.166], [0.254, 0.442, 23.641], [9.012, 6.994, 23.286], [0.342, 8.467, 17.806], [7.258, 4.33, 22.183], [0.31, 9.854, 19.874], [3.756, 2.885, 23.702], [0.263, 8.14, 23.7], [5.807, 5.135, 14.34], [0.755, 2.847, 14.333], [2.135, 9.876, 17.755], [9.168, 0.673, 15.843], [4.547, 6.58, 12.432], [5.65, 2.605, 14.759], [5.719, 2.04, 17.783], [0.28, 4.099, 15.928], [0.306, 7.194, 16.291], [9.495, 7.455, 18.794], [2.055, 5.648, 15.485], [7.254, 8.447, 18.152], [4.36, 3.877, 12.692], [2.28, 0.802, 16.27], [10.49, 8.071, 12.562], [8.125, 0.938, 12.773], [5.633, 1.127, 13.005], [9.05, 5.742, 15.835], [7.338, 6.86, 16.601]]}, "structure_after_r2SCAN": {"cell_angstrom": [10.5, 10.5, 29.0], "elements": "Si O O Si O O O O O O O O O O Si O O O O Si O Si O Si O O O Si O O Si O Si Si O O O O O Si O O Si Si Si Si Si O O O O O O Si Si O O O Si Si Si Si O O O O O O Si Si O O O O O Hf O O Hf Hf O O O Hf Hf O Hf O Hf O O Hf O O O O O O O O O O Hf Hf O Hf O Hf Hf Hf O O Hf O O O O O O O O Hf O O O O O O Hf O O Hf O Hf Hf O Hf O Hf Hf Hf O O O O Mg O Gd O Gd O O O O Gd Gd O Mg O Gd O Gd O", "tags": "0110000011001011011111110101001001100110111010111110011011000011000001101222211212122212221112222212212111211111211122111211212112221111222121221111111111111111111", "positions_angstrom": [[5.218, 5.362, 8.058], [2.035, 4.405, 13.387], [8.732, 9.502, 13.714], [4.324, 3.213, 6.169], [1.137, 1.319, 5.985], [6.629, 0.207, 6.187], [0.399, 10.289, 8.139], [4.559, 6.758, 7.499], [2.8, 3.828, 10.574], [1.047, 2.037, 10.252], [2.836, 3.386, 5.527], [2.194, 7.564, 6.715], [0.914, 8.46, 10.063], [7.838, 1.337, 8.305], [1.614, 3.35, 9.474], [8.465, 5.34, 9.964], [4.456, 1.588, 6.298], [8.827, 9.108, 9.569], [6.091, 8.54, 9.606], [1.166, 8.769, 11.64], [5.678, 5.348, 9.602], [4.742, 9.527, 9.394], [2.57, 8.187, 12.149], [5.403, 5.242, 12.719], [0.028, 6.51, 5.567], [8.884, 1.199, 10.689], [10.154, 7.907, 7.72], [3.814, 7.756, 13.092], [5.563, 3.87, 5.293], [4.366, 4.037, 7.592], [0.98, 1.468, 11.77], [4.326, 9.26, 6.346], [7.028, 4.199, 5.995], [9.657, 4.677, 9.078], [4.845, 9.047, 13.112], [3.38, 8.829, 8.711], [7.637, 2.713, 6.203], [4.36, 10.216, 10.816], [3.412, 7.242, 14.562], [1.472, 2.885, 6.264], [2.368, 2.085, 12.508], [8.794, 6.722, 13.871], [7.49, 8.822, 10.459], [0.607, 7.782, 6.397], [2.892, 3.632, 12.213], [0.201, 0.11, 6.518], [8.958, 8.022, 12.982], [6.737, 4.966, 11.876], [10.316, 1.997, 12.778], [7.764, 1.684, 14.694], [7.971, 7.836, 11.652], [1.792, 2.91, 7.855], [9.182, 0.542, 6.206], [7.004, 4.702, 10.32], [8.322, 2.132, 9.57], [9.522, 5.233, 7.616], [1.101, 10.372, 11.809], [6.844, 10.027, 11.425], [10.381, 8.952, 8.952], [7.81, 1.194, 6.703], [5.103, 0.162, 6.739], [3.623, 8.076, 7.286], [0.697, 4.721, 9.582], [7.092, 3.1, 10.094], [5.194, 0.178, 8.347], [0.514, 9.245, 5.682], [6.644, 5.122, 7.29], [0.252, 3.848, 5.79], [9.777, 5.136, 6.029], [5.336, 10.25, 12.129], [9.442, 3.1, 8.954], [8.309, 4.967, 5.307], [0.437, 1.826, 19.442], [5.737, 8.345, 21.608], [5.738, 5.626, 21.424], [2.24, 6.88, 23.005], [2.24, 5.627, 21.424], [3.848, 9.72, 19.803], [9.064, 5.722, 19.411], [5.735, 1.625, 22.997], [9.398, 9.722, 17.451], [3.985, 0.332, 23.362], [4.023, 7.019, 19.764], [7.486, 9.463, 21.894], [0.488, 4.218, 21.911], [2.234, 3.1, 21.615], [3.918, 8.422, 18.29], [7.484, 2.772, 23.431], [9.234, 1.625, 23.0], [9.237, 3.103, 21.618], [7.58, 1.697, 19.425], [7.518, 3.183, 17.986], [9.241, 4.522, 17.815], [7.486, 8.027, 23.428], [2.23, 0.376, 21.41], [9.241, 5.631, 21.43], [9.234, 0.378, 21.411], [2.239, 8.347, 21.607], [2.267, 4.47, 17.735], [0.485, 2.772, 23.433], [5.735, 0.374, 21.41], [4.014, 1.775, 15.841], [3.987, 4.215, 21.904], [2.165, 0.63, 19.273], [0.517, 4.683, 19.691], [5.628, 5.816, 19.393], [3.989, 8.028, 23.426], [2.404, 5.648, 19.369], [5.946, 5.551, 16.182], [3.992, 2.944, 17.49], [5.218, 6.981, 17.554], [5.744, 4.437, 17.95], [5.738, 6.879, 23.006], [0.865, 1.004, 15.183], [2.182, 7.233, 18.126], [3.965, 4.453, 19.797], [7.484, 0.33, 23.366], [3.99, 5.584, 23.379], [7.342, 6.858, 19.431], [7.595, 9.742, 19.723], [2.093, 1.947, 17.61], [3.988, 9.463, 21.89], [4.181, 4.397, 15.951], [7.272, 3.99, 16.034], [7.488, 5.584, 23.384], [4.002, 1.665, 19.217], [9.238, 8.35, 21.616], [9.267, 1.94, 17.501], [0.49, 3.291, 17.854], [5.738, 3.099, 21.612], [0.495, 5.584, 23.387], [2.234, 1.625, 22.998], [7.488, 4.359, 19.779], [5.796, 0.631, 19.214], [9.293, 0.54, 19.23], [5.579, 9.63, 17.875], [0.489, 9.465, 21.892], [0.482, 0.33, 23.367], [9.24, 6.882, 23.012], [0.567, 8.33, 17.57], [7.487, 4.217, 21.909], [0.546, 9.74, 19.65], [3.985, 2.773, 23.428], [0.492, 8.028, 23.426], [5.93, 5.269, 14.217], [0.979, 2.736, 14.221], [2.342, 9.746, 17.544], [9.366, 0.534, 15.602], [4.571, 6.543, 12.282], [5.74, 2.574, 14.685], [5.923, 1.962, 17.566], [0.496, 3.916, 15.795], [0.436, 7.056, 16.087], [9.818, 7.344, 18.662], [2.266, 5.533, 15.441], [7.476, 8.363, 17.876], [4.474, 3.86, 12.63], [2.465, 0.669, 16.108], [10.503, 8.058, 12.464], [8.159, 0.928, 12.66], [5.666, 1.093, 12.942], [9.206, 5.511, 15.546], [7.603, 6.68, 16.462]]}, "run_times": ["melt and quench of 2 cells with the learned potential PET-MAD, 64 runs (163 atoms): 2,871 to 4,697 s each on 4 vCPUs (AMD EPYC).", "r²SCAN relaxation in VASP, 126 runs (163 atoms): 988 to 4,144 s each on 16 vCPUs (AMD EPYC, Intel Xeon).", "HSE06 single point in VASP, 4 runs (163 atoms): 1,244 to 1,640 s each on 16 vCPUs (AMD EPYC, Intel Xeon)."]}